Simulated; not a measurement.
{"formula": "AgPdF6", "space_group": "P-1", "property": "refractive index and optical absorption", "method": {"name": "r²SCAN by independent particles, moved to HSE06's gap, without excitons, local fields, phonons or spin–orbit coupling", "program": "dft", "known_error": "We have no test on magnets, and in our tests on 54 other crystals with direct gaps over 1.2 eV, it missed the refractive index measured below the gap by 3% on average."}, "notes": ["The onsets share the error of HSE06's gap. We have no test on such magnets, and in our tests on 44 magnetic insulators of 3d metals HSE06 missed the measured gap by 0.7 eV on average.", "Coordinates of k are in the reciprocal axes of the conventional cell.", "The remaining notes are on the crystal's structure and ground state.", "r²SCAN can choose the wrong magnetic order, or give one to a crystal that really has none."], "caution": "Some of these results are doubtful; see the notes after them.", "structure": {"cell": {"a": 4.974, "b": 5.038, "c": 10.03, "alpha": 77.06, "beta": 77.58, "gamma": 61.01}, "sites": [["Ag", "1a", 0, 0, 0], ["Ag", "1h", 0.5, 0.5, 0.5], ["Pd", "2i", 0.2019, 0.2854, 0.2497], ["F", "2i", 0.0767, 0.6718, 0.8687], ["F", "2i", 0.1378, 0.4373, 0.6328], ["F", "2i", 0.1578, 0.9506, 0.3626], ["F", "2i", 0.2608, 0.6264, 0.136], ["F", "2i", 0.4655, 0.979, 0.8659], ["F", "2i", 0.4896, 0.2316, 0.3672]], "relaxed_in": "r²SCAN", "starting_structure": "a measured one from the Crystallography Open Database"}, "values": {"refractive_index_at_long_wavelengths": 2.05, "electronic_permittivity": 4.2, "refractive_index_at_589_nm": 2.24, "refractive_index_at_589_nm_by_polarisation": {"at 46° from a": 2.18, "at 19° from b": 2.22, "nearly perpendicular to the ab plane": 2.33}, "birefringence_at_long_wavelengths": 0.119, "birefringence_at_589_nm": 0.154, "abbe_number": null, "onset_of_direct_absorption_at_1_per_μm_eV": 2.38, "onset_above_band_gap_eV": 0.05, "onset_of_direct_absorption_at_10_per_μm_eV": 2.95, "direct_absorption_at_589_nm_per_μm": 0, "efficiency_of_an_ideal_solar_cell_0.5_μm_thick_by_direct_absorption_percent": 12.7}, "ground_state": {"method": "r²SCAN", "program": "dft", "energy_above_hull_meV_per_atom": 0, "magnetic_order": "ferromagnetic"}, "notes_on_the_results": {"notes": ["Every transition is moved up by 1.66 eV, which makes the least direct gap 2.37 eV, as in HSE06. The band gap in HSE06 is 2.33 eV, and without phonons nothing is absorbed between the two.", "The transition across r²SCAN's least direct gap, at a point near k = (0.23, 0.15, 0.52), is forbidden or nearly so: its Kane energy 2|p|²/m is under 0.01 eV. No transition at that point up to 3.0 eV higher has a mean Kane energy of 1 eV.", "The polarisations' onsets lie close together: their spread, from where one reaches 1 per μm to where all do, is 0.02 eV.", "Up to 9 eV, the mean ε₂, smoothed, has 6 peaks, of which the lowest in energy and the most prominent are 0.64 at 2.5 eV, 3.6 at 3.2 eV, 6.8 at 4.2 eV and 3.7 at 6.4 eV.", "The mean index rises by 0.1362 from 656 to 486 nm, for an Abbe number of 9.1, which doesn't count, since the crystal absorbs at or near those wavelengths.", "Sunlight (AM1.5G) offers 8.5 mA/cm² above the band gap of 2.33 eV, of which a film 500 nm thick on a mirror, with no reflection at its front, absorbs 6.8. With only the radiative loss of a perfect absorber with that gap, a film's efficiency would be 12.7%. That is as uncertain as the absorption near the edge.", "The shift exceeds the gap that it corrects, so the strength of the absorption near the edge is uncertain. Where that absorption is strong, the index is uncertain too, even at long wavelengths. In a magnet one shift for all transitions is crude, and those within an ion's own shell, which colour many such crystals, are missing.", "The remaining notes are on the crystal's structure and ground state.", "Without a U, the gap in r²SCAN of a compound with moments on an open d shell can be several times too narrow."]}, "run_times": {"this_property": ["HSE06 single point with band energies (16 atoms, 32 k-points, bands at 5 k-points, spin-polarised): 7.2 min on 16 vCPUs (Intel Xeon).", "r²SCAN single point with independent-particle optics, 2 runs (16 atoms, 192 k-points, spin-polarised): 46 s (1 k-point for the optics, 31 empty bands) and 13 min (57 empty bands) on 16 vCPUs (AMD EPYC).", "Together these used 5.7 vCPU-hours."]}}